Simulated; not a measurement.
{"fragment": "Al(dmap)I2", "formula": "AlC5H12NOI2", "abbreviations": {"dmap": "1-dimethylamino-2-propoxide, C5H12NO"}, "face": "NiAl(110)", "about": "Part of a network of reactions for the thermal atomic layer deposition of NiAl on itself. The slab was cut from the crystal at rev-vdW-DF2's lattice (a = 2.881 Å), and is 6.2 Å thick, with its lowest 50% of atoms held and Al and Ni outermost. In rev-vdW-DF2 it had the lowest surface energy of 8 endings of 5 low-index faces that aren't polar, each in its smallest cell, at chemical potentials midway between those of the film's equilibria with its two neighbouring solids. In rev-vdW-DF2's tests of this slab with Cl, CO and an adatom, a finer k-mesh than the energies' moved an energy of adsorption by up to 0.02 eV (1.2%), a wider cell (where the site was the same) by 0.01 eV (1.1%), and more held layers by 0.04 eV (2.9%), where the percentages are of those energies' mean size.", "method": "Plane-wave PAW DFT. rev-vdW-DF2 made the structures and vibrations, from starts that learned potentials proposed, and r²SCAN+rVV10, optB88-vdW and RPBE are single points on those structures. optB88-vdW is close kin to rev-vdW-DF2, so their agreement shows little, and RPBE has no dispersion, so it binds large fragments too weakly. A star marks what is adsorbed. Each fragment is alone in its cell on a clean face, where a film that grows is crowded and rough. Energies are electronic, with no zero-point energy unless they say so. The slab is Al56Ni56, with its lowest 56 atoms held, in a cell of 1.64 nm² by 25 Å, with a dipole correction. Its k-mesh is 2×2 shifted for structures and 3×3 for energies, which are extrapolated from a Gaussian smearing of 0.2 eV. Each energy had a search for lower electronic states. rev-vdW-DF2's also tested for a magnet, and the other methods have spin only where it found one. Free molecules and solids were relaxed in rev-vdW-DF2 too, in cells and meshes of their own, and each method has one cutoff for them and the slab. Atoms count as bonded within 1.22 times the sum of their covalent radii plus 0.1 Å, and hollows of different stacking aren't told apart. Wavenumbers are with the slab held still, so by the reduced mass the stretch of a bond to one of its atoms is too low, by up to about half where that atom is much the lighter.", "search": "The learned potential PET-MAD relaxed 112 starts, which were made by docking it at random sites. It then tried 96 changes to the lowest. Another learned potential relaxed 144 more starts. DFT relaxed 8 of the proposed structures. Its state came from none of those searches' starts, but from a second search or a saddle's descent.", "known_errors": ["Against 9 binding energies of H, O and small molecules on Ru, Rh and Ir, derived from measurements, the mean absolute error was 0.33 eV (29% of the mean size) in rev-vdW-DF2, 0.49 (43%) in r²SCAN+rVV10, 0.33 (29%) in optB88-vdW and 0.29 (25%) in RPBE. In rev-vdW-DF2, all of them were too strong. RPBE's error is mostly that of NH₃ and two alkanes, which it binds too weakly or not at all. In rev-vdW-DF2, 7 differences between them of over 0.2 eV (0.61 on average) were 25% off, and 100% had the right sign. So rev-vdW-DF2 missed our pass mark (0.2 eV and 25%, with differences under 50% off and 85% right in sign). Trends between faces are barely tested. No measured case had a halogen, a precursor or a large ligand, or was on Mo or a compound.", "In all 26 whole reactions that were checked against tabulated enthalpies (of metal halides, carbonyls and RuO₄), all four methods put the way from the gaseous precursor to the film too far uphill, by a mean 1.6 to 1.9 eV a molecule (47% to 57% of the mean size). Their spread doesn't show this error, and how it's shared among the steps is unknown.", "A random 75 early fragments were searched again, about three times as hard and from another seed. In rev-vdW-DF2 that found a state over 0.1 eV lower (3% of a mean formation energy) in 6 of them, by at most 0.8 eV. The larger ones among them had had about 50 to 65 starts on PET-MAD, where later ones have 112."], "first_starts_that_became_something_else_on_PET-MAD": {"Al(dmap)I* + I*": 64, "Al(dmap)* + 2 I*": 26}, "adsorption_energy_eV": {"reaction": "Al(dmap)I2(g) → Al(dmap)I2*", "rev-vdW-DF2": -1.75, "r²SCAN+rVV10": -1.97, "optB88-vdW": -1.76, "RPBE": 0.24, "range": "2.21 eV, 155% of their mean size (0.22 eV without RPBE)", "signs": "differ, but only by RPBE's"}, "formation_energy_eV": {"reaction": "Al(solid) + 5 CH4(g) + H2O(g) + NH3(g) + 2 HI(g) → Al(dmap)I2* + 7.5 H2(g)", "rev-vdW-DF2": -0.97, "r²SCAN+rVV10": -0.86, "optB88-vdW": -1.31, "RPBE": 2.61, "range": "3.92 eV, 273% of their mean size (0.45 eV without RPBE)", "signs": "differ, but only by RPBE's"}, "desorption": {"about": "Whole, by detailed balance with an ideal gas, assuming that every collision sticks with no barrier, on 15 sites a nm². It may react sooner. The adsorbate's atoms vibrate harmonically on a rigid slab, with imaginary modes and those under 50 cm⁻¹ raised to that, which understates the entropy of what is loosely bound.", "°C": [200, 300, 400], "rev-vdW-DF2_zero_point_change_on_adsorbing_eV": -0.01, "free_energy_of_adsorption_at_10_Pa_eV": {"rev-vdW-DF2": [-0.27, 0.03, 0.33], "r²SCAN+rVV10": [-0.49, -0.19, 0.11], "optB88-vdW": [-0.28, 0.03, 0.32]}, "log10_rate_constant_per_s": {"rev-vdW-DF2": [0.8, 3.9, 6.0], "r²SCAN+rVV10": [-1.6, 1.9, 4.4], "optB88-vdW": [0.7, 3.8, 6.0], "range": [2.4, 2.0, 1.6]}, "unbound_at_this_structure_or_too_weakly_bound_for_a_rate_in": ["RPBE"]}, "in_rev-vdW-DF2": {"bonded": "Al to 2 Al and 2 Ni; O to 1 Al; N to 1 Al; I to 2 Al and 2 Ni", "bonds_to_the_slab_Å": {"Al1–Ni(s)": [2.35, 2.49], "Al1–Al(s)": [2.79, 2.82], "O8–Al(s)": [1.98], "N12–Al(s)": [2.32], "I22–Ni(s)": [2.66, 2.79], "I22–Al(s)": [2.9, 3.22]}, "own_bonds_Å": {"C2–C6": 1.52, "Al1–O8": 1.83, "C6–O8": 1.45, "C6–C9": 1.54, "C9–N12": 1.49, "N12–C13": 1.48, "N12–C17": 1.48, "Al1–I21": 2.55}, "bader_charge_e": -0.37, "bader_charges_e": {"Al1": 1.78, "C2": 0.02, "C6": 0.47, "O8": -1.44, "C9": 0.27, "N12": -1.06, "C13": 0.28, "C17": 0.3, "I21": -0.71, "I22": -0.43}, "work_function_eV": {"clean": 4.87, "with_it": 4.08}, "d_band_centre_of_the_bonded_atoms_when_clean_eV": -1.54, "largest_move_of_a_slab_atom_Å": 0.34, "wavenumbers_cm-1": "30 35 39 62 75 84 93 95 113 125 151 156 183 206 219 231 260 266 323 331 350 378 417 444 497 513 624 784 845 899 921 965 999 1038 1067 1083 1122 1145 1165 1213 1278 1330 1340 1358 1372 1384 1404 1410 1424 1430 1434 1440 1443 1449 2880 2894 2897 2909 2919 2956 2973 3000 3014 3018 3038 3056", "poses_and_their_eV_above_it_on_the_structures_mesh": [["Al to 2 Al and 2 Ni; O to 1 Al; N to 1 Al; I to 2 Al and 2 Ni", 0.0], ["Al to 1 Ni; O to 2 Al; I to 1 Al (×2)", 0.66]], "structure_Å": "Al1 0.00 0.00 1.81; C2 -1.10 2.00 4.45; H3 -1.60 2.65 5.18; H4 -0.04 2.31 4.39; H5 -1.14 0.97 4.81; C6 -1.76 2.18 3.09; H7 -1.71 3.25 2.82; O8 -1.03 1.49 2.05; C9 -3.26 1.82 3.06; H10 -3.77 2.50 2.35; H11 -3.67 2.02 4.06; N12 -3.66 0.45 2.64; C13 -5.12 0.35 2.91; H14 -5.31 0.52 3.99; H15 -5.48 -0.64 2.64; H16 -5.66 1.10 2.32; C17 -3.02 -0.63 3.42; H18 -3.25 -0.52 4.49; H19 -3.39 -1.60 3.05; H20 -1.93 -0.62 3.29; I21 0.91 -1.26 3.83; I22 2.49 2.12 2.10; Al(s) -1.11 1.94 0.13; Al(s) 1.38 -1.57 -0.08; Ni(s) 1.29 0.93 -0.11; Ni(s) -1.01 -0.69 -0.20; Al(s) -3.39 0.19 0.34; Al(s) 1.28 3.61 -0.07; Al(s) 3.75 0.12 -0.08; Ni(s) 3.73 2.70 -0.17"}, "doubts": ["Some of these results are doubtful; see the notes after them."], "notes_on_the_results": {"doubts": ["It is 0.66 eV higher in rev-vdW-DF2 in the lowest pose found with no bond past the usual limit.", "In DFT 6 of its 8 starts didn't stay whole, and the lowest of those became Al(dmap)I* + I*, so this minimum may be a high and short-lived one, whose energy is no guide to how strongly the face binds it."]}, "run_times": ["a search for a fragment's poses with the learned potential PET-MAD (134 atoms): 1,346 s on 16 vCPUs (AMD EPYC).", "relaxations with a learned potential, and not DFT (134 atoms): 32 s on one shared H100.", "rev-vdW-DF2 relaxation of a slab, 9 runs (112 to 134 atoms): 39 to 1,592 s each on 16 vCPUs (AMD EPYC, Intel Xeon).", "rev-vdW-DF2 single point on a slab, with a search for lower electronic states, 3 runs (112 to 134 atoms): 30 to 459 s each on 16 vCPUs (AMD EPYC).", "r²SCAN+rVV10 single point on a slab, with a search for lower electronic states, 2 runs (112 to 134 atoms): 181 to 407 s each on 16 vCPUs (AMD EPYC).", "optB88-vdW single point on a slab, with a search for lower electronic states, 2 runs (112 to 134 atoms): 49 to 109 s each on 16 vCPUs (AMD EPYC).", "RPBE single point on a slab, with a search for lower electronic states, 2 runs (112 to 134 atoms): 39 to 61 s each on 16 vCPUs (AMD EPYC).", "rev-vdW-DF2 force constants of an adsorbate by finite differences in the DFT code, 4 runs (134 atoms): 1,107 to 1,513 s each on 16 vCPUs (AMD EPYC, Intel Xeon)."]}